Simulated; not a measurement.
{"formula": "CaCu5In2", "space_group": "Immm", "property": "relaxed structure and formation energy", "method": {"name": "r²SCAN", "program": "dft", "known_error": "On alloys and other crystals with few anions or none in our tests, it missed measured formation enthalpies by 0.05 eV per atom and volumes by 1.5% on average. Its competing phases and elements may have used any of our builds. Put on one zero, their energies agreed within 0.13 meV per atom in nine of ten, but about one magnetic run in fifty ended in another state."}, "notes": ["The hull is built from a list of measured and predicted phases of these elements, in the same method. Most of those were relaxed by a learned potential and then loosely by DFT, which in a few left the potential's cell as it was.", "In our tests the cohesive energies of 22 transition metals missed by 0.4 eV per atom on average, and a compound carries its elements' errors in proportion.", "The states at the Fermi level are averaged over about 0.1 eV.", "A label such as Cu1 counts that element's sites, in the structure's order.", "The formation energy is relative to fcc Ca, fcc Cu and tetragonal In.", "Our list of phases has no other structure of this formula, so none was compared."], "structure": {"cell": {"a": 3.821, "b": 6.591, "c": 11.149}, "sites": [["Ca", "2a", 0, 0, 0], ["Cu", "2d", 0.5, 0, 0.5], ["Cu", "8l", 0, 0.1825, 0.3907], ["In", "4j", 0.5, 0, 0.2524]], "relaxed_in": "r²SCAN", "before_relaxation": {"source": "a guess, made by putting other elements into a known structure and scaling its cell", "space_group": "Immm", "cell": {"a": 4.058, "b": 6.57, "c": 10.671}, "sites": [["Ca", "2a", 0, 0, 0], ["Cu", "2d", 0.5, 0, 0.5], ["Cu", "8l", 0, 0.1941, 0.3755], ["In", "4j", 0.5, 0, 0.2599]]}}, "values": {"formation_energy_eV_per_atom": -0.064, "energy_above_hull_meV_per_atom": 159, "cohesive_energy_eV_per_atom": 3.36, "band_gap_eV": 0.0, "states_at_fermi_level_per_eV_per_atom": 0.34, "unenhanced_sommerfeld_coefficient_mJ_per_K2_per_mol_of_atoms": 0.8, "density_g_per_cm3": 6.95, "volume_Å3_per_atom": 17.55, "magnetic_order": "none", "dimensions_of_bonding": 3, "is_polar": false, "nearest_neighbours_Å": {"Cu–Cu": 2.41, "Cu–In": 2.63, "Ca–Cu": 3.08}, "neighbours": {"Ca": "10 Cu (8 at 3.08 and 2 at 3.30 Å) and 4 In at 3.40 Å", "Cu1": "8 Cu at 2.57 Å, 2 In at 2.76 Å and 2 Ca at 3.30 Å [cuboctahedron]", "Cu2": "4 Cu (1 at 2.41, 1 at 2.44 and 2 at 2.57 Å), 3 In (1 at 2.63 and 2 at 2.73 Å) and 2 Ca at 3.08 Å", "In": "7 Cu (2 at 2.63, 4 at 2.73 and 1 at 2.76 Å) and 2 Ca at 3.40 Å"}, "shortest_distances_of_other_pairs_Å": {"In–In": 3.81, "Ca–Ca": 3.82}, "lowest_mixture_of_other_formulas": [{"formula": "Cu", "share_of_atoms": 0.625}, {"formula": "CaIn2", "space_group": "P6_3/mmc", "share_of_atoms": 0.375, "formation_energy_eV_per_atom": -0.594, "structure_is_from": "the Materials Project"}], "energy_above_that_mixture_meV_per_atom": 159}, "notes_on_the_results": {"notes": ["DFT reaches this structure both by itself and after a learned potential has taken the relaxation's first steps. No distortion of lower symmetry was looked for, except any that an order of spins or orbitals brings, so the crystal may be unstable against one.", "No lower state came from starting with parallel spins."]}, "run_times": {"relaxation_and_ground_state": ["The learned potential PET-MAD, first guess at the structure, which DFT may not use (8 atoms): 9 s on 4 vCPUs (AMD EPYC).", "r²SCAN single point, 6 runs (8 atoms): from 8 s (72 k-points, spin-polarised) to 22 s (648 k-points) on 4 vCPUs (AMD EPYC), summing to 82 s.", "r²SCAN relaxation, 2 runs (8 atoms, 5 steps): 10 s (300 k-points) and 13 s (648 k-points) on 16 vCPUs (AMD EPYC).", "r²SCAN relaxation, 2 runs (8 atoms): 13 s (96 k-points, 5 steps) and 14 s (120 k-points, 6 steps) on 4 vCPUs (AMD EPYC).", "r²SCAN single point with band energies (8 atoms, 300 k-points, bands at 267 k-points): 12 s on 16 vCPUs (AMD EPYC).", "Together these used 17 vCPU-minutes."]}}